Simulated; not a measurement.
{"formula": "SrNb2O6", "space_group": "P2_1/c", "property": "point defect", "of": {"defect": "interstitial Sr"}, "method": {"name": "HSE06 supercell at one k-point, with the atoms held where r²SCAN left them after a search in PBEsol, and corrected for its size", "program": "VASP 6.6.1, with our DFT code for the band gap and the permittivities, and pydefect 0.10.1 for the correction", "known_error": "This sort of defect wasn't checked systematically, but donors' levels deeper than 0.1 eV were 0.3 eV from measured ones on average, and anion vacancies' 0.5 eV."}, "notes": ["Charges from +2 to 0 were calculated, in a supercell of 72 atoms whose images lie 9.5 Å apart. There, at one mean-value k-point, away from Γ, VASP relaxed six defect structures with PBEsol, and then, with r²SCAN, the best at each charge that the defect held. A relaxation stops, often at its first step in the second functional, once it is predicted to gain under 4 meV more in the first or 8 meV in the second, and that gain is counted. One that runs out of steps may have up to 50 meV left. The size correction (after Kumagai and Oba) uses a static permittivity of 16 to 51 by axis.", "Only its likeliest places were calculated, so a lower one may have been missed. Only the nearest neighbours are listed, so longer bonds may be left out.", "In such a compound of Nb, HSE06's gap may be too wide as well as too narrow, and the levels' depths err with it.", "The remaining notes are on the crystal's structure and ground state.", "In a wide-gap oxide of Ti, V, Nb, Ta, Mo or W, the gap in r²SCAN is typically 0 to 15% below the measured edge of absorption, by our tests."], "caution": "Some of these results are doubtful; see the notes after them.", "structure": {"cell": {"a": 7.717, "b": 5.601, "c": 11.046, "beta": 90.32}, "sites": [["Sr", "4e", 0.2499, 0.0352, 0.0391], ["Nb", "4e", 0.0122, 0.5258, 0.144], ["Nb", "4e", 0.4765, 0.0336, 0.3573], ["O", "4e", 0.0336, 0.7187, 0.9743], ["O", "4e", 0.0483, 0.6373, 0.712], ["O", "4e", 0.2486, 0.1408, 0.3711], ["O", "4e", 0.2508, 0.0328, 0.6462], ["O", "4e", 0.4491, 0.6421, 0.7129], ["O", "4e", 0.4668, 0.7195, 0.9743]], "relaxed_in": "r²SCAN", "starting_structure": "a measured one from the Crystallography Open Database"}, "values": {"host_band_gap_eV": 4.53, "stable_charges": [2, 1, 0], "further_charges_may_be_stable": true, "transition_levels": [{"charges": "+2/+1", "above_valence_band_eV": 4.2, "below_conduction_band_eV": 0.34}, {"charges": "+1/0", "above_valence_band_eV": null, "below_conduction_band_eV": null}]}, "ground_state": {"method": "r²SCAN", "program": "our DFT code", "energy_above_hull_meV_per_atom": 0, "magnetic_order": "none"}, "notes_on_the_results": {"notes": ["VASP then ran HSE06 on three of the defect's structures and on the perfect cell, with the atoms held. Those are the states that were stable in r²SCAN or might become so, and the hybrid hasn't tested any other charge. The valence-band top is the perfect cell's highest level, moved by r²SCAN's step from its k-point to the true top, and the gap of 4.5 eV is HSE06's by our DFT code.", "As the Fermi level rises through the gap, the defect's charge goes from +2 to +1, then 0. (+2/+1) lies 4.20 eV above the valence-band top and 0.34 eV below the conduction-band bottom. (+1/0) isn't settled: at a charge of 0, a further electron may well be held like the one before it, but this method can't show by how much. It isn't known whether the defect can turn negative.", "Counting from the valence-band top, the study from r²SCAN's energies, in the same gap, has (+2/+1) at 4.05 eV; (+1/0) not settled. That study's energy at a charge of +1 isn't plain r²SCAN's, whose self-interaction tends to spread a carrier. The trapped electron's energy is taken from its orbital, as calculated in the same structure without that carrier.", "At a charge of +2, it has 8 O at 2.37 to 2.60 Å, and one Sr atom has moved 0.7 Å away from it. At a charge of +1, with one unpaired electron and 77% of the atoms' spin on two Nb, it has 8 O at 2.40 to 2.62 Å, and one Sr atom has moved 0.8 Å away from it.", "With self-interaction taken out, the study in r²SCAN traps an electron 0.49 eV from the conduction-band bottom, at a charge of +1. Methods can differ by half an eV or more on such a carrier, even on one structure.", "These further numbers aren't settled. Another state at a charge of +1 isn't counted, since a carrier has a wide orbital, which in so small a cell gains too much by exchange with itself. If it is counted, then by HSE06's own states, at +2 and +1, (+2/+1) lies 0.42 eV below the conduction-band bottom. The energy of so spread an electron depends on the cell. At its one k-point, the perfect crystal's lowest empty level lies 0.02 eV above the conduction-band bottom, and the electron gains up to 0.14 eV by exchange with itself."]}, "run_times": {"this_property": ["Our DFT code, r²SCAN single point, 2 runs (36 atoms): 22 s (24 k-points) and 54 s (90 k-points) on 4 vCPUs (Intel Xeon 6975P-C).", "Our DFT code, HSE06 single point (36 atoms, 18 k-points): 1.7 min on 16 vCPUs (AMD EPYC 9R45).", "Our DFT code, r²SCAN single point with band energies (36 atoms, 48 k-points, bands at 4 k-points): 35 s on 4 vCPUs (Intel Xeon 6975P-C).", "Our DFT code, r²SCAN DFPT Γ-point phonons, permittivity and Born charges with their ground state (36 atoms, 24 k-points, further k-points of its own for the field's response): 7 s on one H100 GPU.", "pydefect, finite-size charge corrections, 16 runs: 1 to 4 s each on 4 vCPUs, summing to 40 s.", "Its runs, timed or not, include those on the perfect crystal, and the semilocal search for the defect's structures."]}}